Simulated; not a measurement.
{"formula": "Ca2VO3", "space_group": "Immm", "property": "Bader charges", "method": {"name": "r²SCAN+U (U = 1 eV on V), with Bader's analysis of the density", "program": "our DFT code", "known_error": "In our tests on over 100 crystals, our DFT code's and VASP's mean charges of an element differed by 0.01 e in the median, and by about 0.3 e at most, in perchlorates, where our DFT code's match a calculation with all the electrons."}, "notes": ["A Bader charge is not an oxidation state: in a salt it's usually smaller, and in an alloy it also counts how the atoms share the space.", "Our own script averages the atoms' charges, and gives any maximum of the density on a bond between two like atoms of a non-metal or metalloid to those atoms.", "The remaining notes are on the crystal's structure and ground state.", "In our tests on oxides, the gap in r²SCAN with a U missed measured ones by 0.5 eV on average, and was about as often too wide as too narrow.", "r²SCAN+U can choose the wrong magnetic order, or give one to a crystal that really has none."], "caution": "The crystal's structure or ground state is in some doubt; see the notes after the results.", "structure": {"cell": {"a": 3.27, "b": 4.639, "c": 9.769}, "sites": [["Ca", "4i", 0, 0, 0.3341], ["V", "2a", 0, 0, 0], ["O", "2d", 0.5, 0, 0.5], ["O", "4j", 0.5, 0, 0.1542]], "relaxed_in": "r²SCAN+U (U = 1 eV on V)", "starting_structure": "a calculated one from the Alexandria database"}, "values": {"mean_charges_e": {"Ca": 1.5, "V": 1.47, "O": -1.49}, "mean_basin_volumes_Å3": {"Ca": 11.0, "V": 10.9, "O": 13.8}}, "ground_state": {"method": "r²SCAN+U", "program": "our DFT code", "energy_above_hull_meV_per_atom": 42, "magnetic_order": "antiferromagnetic"}, "notes_on_the_results": {"notes": ["The remaining notes are on the crystal's structure and ground state.", "The lowest calculated mixture of competing phases rests on the fitted energy of V, with which that metal's compounds are usually off by 0.1 eV for each of its atoms, and seldom by over 0.3. Alloys and other metal-rich compounds of V are left out in r²SCAN+U, and one of them might lower the mixture."]}, "run_times": {"this_property": ["Our DFT code, r²SCAN+U single point with Bader charges (12 atoms, 256 k-points, spin-polarised): 23 s on 16 vCPUs (AMD EPYC)."]}}